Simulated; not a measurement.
{"formula": "Ba2MnNbO6", "space_group": "C2/c", "property": "magnetic ordering temperature, exchange couplings and magnons", "method": {"name": "r²SCAN+U (U = 1.7 eV on Mn) fit to collinear orders' energies, with a classical Monte Carlo", "program": "The DFT code and UppASD 6.0.2", "known_error": "On oxides and fluorides with a U it was mostly too low, and came within a quarter of the measured ordering temperature for 7 of 9 in our first test but only 1 of 11 in a second, where it gave 0.1 to 2 times the measured one, and it was far too high for a ferromagnetic iodide."}, "notes": ["The couplings are from the energies of collinear orders, with the relaxed crystal held. 14 runs were made, in cells of up to 40 atoms. The k-meshes have 16 to 32 points.", "The magnons are from linear spin-wave theory without anisotropy.", "The Curie–Weiss temperature is much rougher than an ordering temperature, and can have the wrong sign where couplings compete.", "A coupling's neighbours are the number of such pairs that an atom of its first site has, on average.", "With the same couplings, quantum spins S would have mean-field and Curie–Weiss temperatures (S + 1)/S times as large as these classical ones.", "With a U the couplings and magnons may still be too strong. Classical spins order too low, which can hide that in the temperature.", "The remaining notes are on the crystal's structure and ground state.", "In our tests on oxides, the gap in r²SCAN with a U missed measured ones by 0.5 eV on average, and was about as often too wide as too narrow.", "r²SCAN+U can choose the wrong magnetic order, or give one to a crystal that really has none."], "structure": {"cell": {"a": 9.834, "b": 5.824, "c": 9.861, "beta": 107.78}, "sites": [["Ba", "8f", 0.1249, 0.2418, 0.6254], ["Mn", "4c", 0.25, 0.25, 0], ["Nb", "4e", 0, 0.2624, 0.25], ["O", "8f", 0.1185, 0.0354, 0.3701], ["O", "8f", 0.1264, 0.2673, 0.1236], ["O", "8f", 0.1266, 0.4787, 0.873]], "relaxed_in": "r²SCAN+U (U = 1.7 eV on Mn)", "starting_structure": "a calculated one from the Materials Project"}, "values": {"neel_temperature_K": null, "mean_field_temperature_K": 80, "curie_weiss_temperature_K": 22, "model_keeps_the_order": true, "magnon_bandwidth_meV": 20, "fastest_magnon_speed_km_per_s": 7.0, "slowest_magnon_speed_km_per_s": 0.66, "mean_spins_with_what_they_induce_μB": {"Mn": 4.0}, "chief_couplings": [{"pair": "Mn–Mn", "distance_Å": 5.72, "neighbours": 2, "spins": "opposed", "J_meV": -1.45}, {"pair": "Mn–Mn", "distance_Å": 5.72, "neighbours": 4, "spins": "opposed", "J_meV": -0.83}, {"pair": "Mn–Mn", "distance_Å": 5.72, "neighbours": 2, "spins": "opposed", "J_meV": -0.64}, {"pair": "Mn–Mn", "distance_Å": 5.8, "neighbours": 2, "spins": "parallel", "J_meV": -0.79}, {"pair": "Mn–Mn", "distance_Å": 5.82, "neighbours": 2, "spins": "parallel", "J_meV": -0.59}, {"pair": "Mn–Mn", "distance_Å": 7.96, "neighbours": 2, "spins": "parallel", "J_meV": 7.99}]}, "ground_state": {"method": "r²SCAN+U", "program": "dft", "energy_above_hull_meV_per_atom": 2, "magnetic_order": "antiferromagnetic"}, "notes_on_the_results": {"notes": ["They are fitted to E = −Σ J e·e over pairs of unit vectors, so a positive J favours parallel spins. There are 6 couplings, out to 8.0 Å, which take in those of longer bonds. The fit misses the energies by 0.14 meV per spin, where those energies span 19 meV per spin.", "All of one atom's couplings add up to: Mn +20.7 meV. In such a sum each counts as positive where it favours this order. In the model, parallel spins lie 7.5 meV per spin above this order, with the structure held.", "In the model this order is stable against every small turn, so no spiral, canting or other order lies lower.", "In a classical Monte Carlo (UppASD) it orders at 38 K, against 80 K in mean field. In one direction the order has next to no stiffness, so the Monte Carlo's figure depends much on the shape of the sample that was simulated, and isn't given as a value."]}, "run_times": {"this_property": ["r²SCAN+U single point, 13 runs (spin-polarised): from 12 s (20 atoms, 32 k-points) to 25 s (40 atoms, 16 k-points) on 16 vCPUs (AMD EPYC), summing to 4.4 min.", "r²SCAN+U single point (20 atoms, 32 k-points, spin-polarised): 19 s on 4 vCPUs (AMD EPYC).", "UppASD, classical Heisenberg Monte Carlo temperature scan with the model's ground state and spin waves (4 spins and 28 couplings per cell, supercells of some thousands of spins): 20 s on 16 vCPUs (AMD EPYC).", "Together these used 76 vCPU-minutes."]}}